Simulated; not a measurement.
{"formula": "C16H12CoN2O6", "space_group": "P2_1/c", "property": "core-level binding energy in X-ray photoemission", "of": {"line": "N 1s"}, "method": {"name": "HSE06 without the valence electrons' spin–orbit coupling, with a core electron taken out of one atom in a supercell of 148 atoms, and the valence electrons relaxed (ΔSCF)", "program": "dft", "known_error": "In our tests without moments, this calculation in HSE06 missed 25 measured lines of B to Ti by 0.45 eV on average, mostly on the low side."}, "notes": ["The spins were started in the crystal's ferromagnetic order.", "Counted from the valence band's top, an energy tells as much of that top as of the atom's charge, and a spectrum that is counted from the Fermi level would lie higher.", "The energies are the calculation's own, with no measured line to set their scale. In the supercell, the DFT code's search for a lower state of the electrons was off. Satellites, vibrations and surfaces are left out.", "The remaining notes are on the crystal's structure and ground state.", "Without a U, the gap in r²SCAN+rVV10 of a compound with moments on an open d shell can be several times too narrow.", "r²SCAN+rVV10 can choose the wrong magnetic order, or give one to a crystal that really has none."], "caution": "The crystal's structure or ground state is in some doubt; see the notes after the results.", "structure": {"cell": {"a": 15.193, "b": 6.618, "c": 7.222, "beta": 95.13}, "sites": [["N", "4e", 0.4655, 0.2153, 0.7874], ["H", "4e", 0.0293, 0.1425, 0.3968], ["H", "4e", 0.0706, 0.1297, 0.6039], ["H", "4e", 0.2063, 0.0893, 0.9001], ["H", "4e", 0.2235, 0.0544, 0.3687], ["H", "4e", 0.36, 0.1031, 0.0562], ["H", "4e", 0.376, 0.043, 0.5314], ["Co", "2a", 0, 0, 0], ["C", "4e", 0.1175, 0.7437, 0.2723], ["C", "4e", 0.207, 0.7334, 0.3732], ["C", "4e", 0.2446, 0.5474, 0.4266], ["C", "4e", 0.2541, 0.588, 0.9111], ["C", "4e", 0.3293, 0.539, 0.5137], ["C", "4e", 0.3385, 0.5937, 0.0003], ["C", "4e", 0.3763, 0.7191, 0.5498], ["C", "4e", 0.4636, 0.7144, 0.6394], ["O", "4e", 0.0617, 0.2198, 0.4967], ["O", "4e", 0.0677, 0.5867, 0.2667], ["O", "4e", 0.0949, 0.5922, 0.6955]], "relaxed_in": "r²SCAN+rVV10", "starting_structure": "a measured one from the Crystallography Open Database"}, "values": {"binding_energy_from_the_valence_band_top_eV": 396.17, "counted_from": "the valence band's top"}, "ground_state": {"method": "r²SCAN+rVV10", "program": "dft", "energy_above_hull_meV_per_atom": 214, "magnetic_order": "ferromagnetic", "kind_of_order_is_decided_in_this_method": false}, "notes_on_the_results": {"notes": ["The same calculation in plain r²SCAN gives 398.03 eV. Part of that difference is the core's own, and alike in all of the element's crystals.", "The hole leaves the supercell charged. The DFT code adds 0.58 eV for its periodic images, with the electrons' permittivity of 2.4 to 4.0 that it gives in PBEsol+U.", "The remaining notes are on the crystal's structure and ground state.", "The magnetic order is undecided, since the lowest states are too close to rank with confidence."]}, "run_times": {"this_property": ["HSE06 single point (74 atoms, 18 k-points, spin-polarised): 3.8 min on 16 vCPUs (Intel Xeon).", "PBEsol+U DFPT permittivity and Born charges with their ground state (74 atoms, 24 k-points, further k-points of its own for the field's response, spin-polarised): 9.4 min on 16 vCPUs (Intel Xeon).", "pydefect, image-charge correction: 2 s on 4 vCPUs (AMD EPYC).", "HSE06 ΔSCF core-level binding energy from a ground state and a core-hole run (148 atoms, 9 k-points, spin-polarised): 4.7 h on 32 vCPUs (Intel Xeon).", "r²SCAN+rVV10 single point (74 atoms, 18 k-points, spin-polarised): 37 s on 16 vCPUs (Intel Xeon).", "r²SCAN single point (74 atoms, 18 k-points, spin-polarised): 40 s on 16 vCPUs (Intel Xeon).", "r²SCAN ΔSCF core-level binding energy from a ground state and a core-hole run (148 atoms, 9 k-points, spin-polarised): 9.4 min on 16 vCPUs (Intel Xeon).", "Together these used 158 vCPU-hours."]}}